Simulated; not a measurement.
{"formula": "Cd3SiO5", "space_group": "P4/nmm", "property": "point defect", "of": {"defect": "F on O's site", "site": ["O", "2c", 0.25, 0.25, 0.8938]}, "method": {"name": "HSE06 supercell at one k-point, with the atoms held where r²SCAN left them after a search in PBEsol, and corrected for its size", "program": "VASP 6.6.1, with our DFT code for the band gap and the permittivities, and pydefect 0.10.1 for the correction"}, "notes": ["Charges from +1 to −1 were calculated, in a supercell of 72 atoms whose images lie 10.0 Å apart. There, at one mean-value k-point, away from Γ, VASP relaxed twelve defect structures with PBEsol, and then, with r²SCAN, the best at each charge that the defect held. A relaxation stops, often at its first step in the second functional, once it is predicted to gain under 4 meV more in the first or 8 meV in the second, and that gain is counted. One that runs out of steps may have up to 50 meV left. The size correction (after Kumagai and Oba) uses a static permittivity of 9.4 to 19.2 by axis. Of two sites it is on the one that is lowest at a charge of +1, by 1.23 eV in PBEsol. Its other charges were started only there, and on another site its levels may differ.", "Only the nearest neighbours are listed, so longer bonds may be left out.", "The remaining notes are on the crystal's structure and ground state.", "The gap of an oxide of Zn, Cd, In or tetravalent Sn in r²SCAN is often half the real one."], "caution": "Some of these results are doubtful; see the notes after them.", "values": {"host_band_gap_eV": 2.52, "stable_charges": [1, 0], "further_charges_may_be_stable": true, "transition_levels": [{"charges": "+1/0", "above_valence_band_eV": 2.5, "below_conduction_band_eV": 0.02, "kind": "shallow donor"}]}, "structure": {"origin_choice": 2, "cell": {"a": 6.827, "c": 4.997}, "sites": [["Cd", "2c", 0.25, 0.25, 0.4647], ["Cd", "4d", 0, 0, 0], ["Si", "2b", 0.75, 0.25, 0.5], ["O", "2c", 0.25, 0.25, 0.8938], ["O", "8i", 0.25, 0.5607, 0.3008]], "relaxed_in": "r²SCAN", "starting_structure": "a calculated one from the Materials Project"}, "ground_state": {"method": "r²SCAN", "program": "our DFT code", "energy_above_hull_meV_per_atom": 1, "magnetic_order": "none"}, "notes_on_the_results": {"notes": ["VASP then ran HSE06 on two of the defect's structures and on the perfect cell, with the atoms held. Those are the states that were stable in r²SCAN or might become so, and the hybrid hasn't tested any other charge. The valence-band top is the perfect cell's highest level, moved by r²SCAN's step from its k-point to the true top, and the gap of 2.5 eV is HSE06's by our DFT code.", "As the Fermi level rises through the gap, the defect's charge goes from +1 to 0. (+1/0) is shallow: no deeper state of its electron was found, and a hydrogen-like model with a calculated band mass of 0.28 free-electron masses binds it by roughly 0.017 eV. No negative state was found to be stable in the gap.", "Counting from the valence-band top, the study from r²SCAN's energies, in the same gap, has (+1/0) shallow, about 0.017 eV from the conduction-band bottom by a hydrogen-like model.", "At a charge of +1, it has 5 Cd at 2.22 to 2.69 Å, where O had 5 Cd at 2.14 to 2.47 Å.", "In HSE06 some of the charge is in a band at a charge of 0, so that state is left out.", "At a charge of −1 the extra electrons spread widely from each of the search's usual starting structures that settled in PBEsol, whose conduction band lies too low. So four distorted starting structures were relaxed again at a k-point where that band lies 1.10 eV higher. The lowest structure that kept those electrons localised was relaxed in r²SCAN at the usual k-point, but gave no such state there. A DX centre isn't ruled out.", "These further numbers aren't settled. A state at a charge of 0 isn't counted, since some of the charge is in a band. If it is counted, then by HSE06's own states, at +1 and 0, (+1/0) lies 0.42 eV inside the conduction band. The energy of so spread an electron depends on the cell. At its one k-point, the perfect crystal's lowest empty level lies 0.76 eV above the conduction-band bottom, and the electron gains up to 0.14 eV by exchange with itself.", "A shallow level's depth isn't the hybrid's own, since the model takes its mass and permittivity from the study in r²SCAN. HSE06 often makes so wide a gap too narrow, by a few tenths of an eV or, in the widest, by over 2 eV, so levels may lie further from one edge or both than is given, and one just inside the true gap may be missed."], "on_the_method": {"known_error": "Twenty donors' levels were 0.13 eV from measured ones on average, but the eight deeper than 0.1 eV were 0.3 off and the worst 1.2."}}, "run_times": {"this_property": ["Our DFT code, r²SCAN single point (18 atoms, 48 k-points): 8 s on 4 vCPUs (Intel Xeon 6975P-C).", "Our DFT code, HSE06 single point with band energies (18 atoms, 54 k-points, bands at 1 k-point): 34 s on 16 vCPUs (AMD EPYC).", "Our DFT code, r²SCAN single point with band energies (18 atoms, 108 k-points, bands at 4 k-points): 18 s on 4 vCPUs (AMD EPYC).", "Our DFT code, r²SCAN DFPT Γ-point phonons, permittivity and Born charges with their ground state (18 atoms, 72 k-points, further k-points of its own for the field's response): 83 s on 16 vCPUs (AMD EPYC).", "pydefect, finite-size charge corrections, 14 runs: 2 to 3 s each on 4 vCPUs, summing to 35 s.", "Its runs, timed or not, include those on the perfect crystal, and the semilocal search for the defect's structures."]}}